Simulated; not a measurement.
{"formula": "HfTa5", "space_group": "Cmmm", "property": "plasma frequency and Fermi velocity", "method": {"name": "r²SCAN", "program": "The DFT code and BoltzTraP2 26.3.1", "known_error": "In our tests on 28 metals, its plasma frequencies missed the measured ones by 13% in the median and were mostly too high, most of all in the magnets Fe and FeSn, at 1.7 and 2.6 times the measured."}, "notes": ["BoltzTraP2 interpolated the bands from 2106 irreducible k-points. The sums over the Fermi surface are at 300 K, without spin–orbit coupling. The plasma frequency is Drude's, unscreened. All electrons are taken to have one mean free path λ, which isn't calculated. Correlations that make electrons heavier are left out."], "structure": {"cell": {"a": 4.741, "b": 14.142, "c": 3.342}, "sites": [["Hf", "2a", 0, 0, 0], ["Ta", "2c", 0.5, 0, 0.5], ["Ta", "4i", 0, 0.3361, 0], ["Ta", "4j", 0, 0.1753, 0.5]], "relaxed_in": "r²SCAN", "starting_structure": "a calculated one from the Alexandria database"}, "values": {"plasma_frequency_eV": 6.31, "rms_fermi_velocity_1e5_m_per_s": 4.7, "resistivity_times_mean_free_path_1e-16_ohm_m2": 6.2, "lowest_plasma_frequency_eV": 5.34, "highest_plasma_frequency_eV": 7.42, "resistivity_times_mean_free_path_along_best_axis_1e-16_ohm_m2": 4.42, "resistivity_times_mean_free_path_along_worst_axis_1e-16_ohm_m2": 8.42}, "ground_state": {"method": "r²SCAN", "program": "dft", "energy_above_hull_meV_per_atom": 79, "magnetic_order": "none"}, "notes_on_the_results": {"notes": ["The plasma frequency is 7.42 eV along c, 5.99 along b and 5.34 along a, with a root mean square of 6.31. On their own k-mesh, these sums have 1.29 states per eV and atom at the Fermi level.", "The resistivity times λ is 4.42 × 10⁻¹⁶ Ω m² along c, 7.21 along b and 8.42 along a, with a harmonic mean of 6.20."]}, "run_times": {"this_property": ["r²SCAN single point with band energies (6 atoms, 384 k-points, bands at 126 k-points): 16 s on 4 vCPUs (AMD EPYC).", "r²SCAN single point with band energies, 6 runs (6 atoms, 384 k-points): from 8 s (bands at 312 k-points) to 22 s (bands at 2,106 k-points) on 16 vCPUs (AMD EPYC), summing to 72 s.", "BoltzTraP2, band interpolation and Boltzmann transport, 4 runs (6 atoms, 9 bands): from 9 s (126 irreducible k-points) to 32 s (2,106 irreducible k-points) on 4 vCPUs (AMD EPYC), summing to 61 s.", "Together these used 24 vCPU-minutes."]}}